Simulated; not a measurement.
{"formula": "Sr4Ca4Co7FeO24", "space_group": "Cm", "property": "band gap", "method": {"name": "HSE06, without phonons or spin–orbit coupling", "program": "dft", "known_error": "In our tests HSE06 and r²SCAN disagreed on which magnets are half-metals, as on Co₂MnSi and Co₂FeSi, and we have no test of one spin's gap against measurement."}, "notes": ["HSE06 exaggerates a metal's splitting of the spins, and can make a half-metal of one that really has no such gap, or no moments.", "The calculation keeps the crystal's symmetry, so it could miss a gap that needs orbitals or charges to order, or atoms to pair.", "The remaining notes are on the crystal's structure and ground state.", "r²SCAN+U can choose the wrong magnetic order, or give one to a crystal that really has none."], "caution": "The crystal's structure or ground state is in some doubt; see the notes after the results.", "values": {"band_gap_eV": 0.0, "gap_of_one_spin_eV": 1.68, "sizes_of_the_largest_moments_within_atomic_spheres_μB": {"Fe": 3.19, "Co": 2.77, "O": 0.19}}, "structure": {"cell": {"a": 10.892, "b": 10.791, "c": 7.503, "beta": 89.26}, "sites": [["Sr", "2a", 0, 0, 0], ["Sr", "2a", 0.5003, 0, 0.5007], ["Sr", "4b", 0.2493, 0.2475, 0.5009], ["Ca", "2a", 0.0083, 0, 0.5006], ["Ca", "2a", 0.4946, 0, 0.0008], ["Ca", "4b", 0.2534, 0.2451, 0.0055], ["Co", "2a", 0.25, 0, 0.2489], ["Co", "2a", 0.2487, 0, 0.7531], ["Co", "2a", 0.75, 0, 0.7522], ["Co", "4b", 0.5008, 0.2502, 0.2496], ["Co", "4b", 0.4996, 0.2497, 0.7543], ["Fe", "2a", 0.7498, 0, 0.2481], ["O", "2a", 0.2752, 0, 0.5159], ["O", "2a", 0.2243, 0, 0.9891], ["O", "2a", 0.7254, 0, 0.9888], ["O", "2a", 0.7759, 0, 0.5134], ["O", "4b", 0.1166, 0.3677, 0.7335], ["O", "4b", 0.1299, 0.379, 0.2718], ["O", "4b", 0.1189, 0.1206, 0.7191], ["O", "4b", 0.1263, 0.1186, 0.2792], ["O", "4b", 0.375, 0.124, 0.7926], ["O", "4b", 0.372, 0.1216, 0.217], ["O", "4b", 0.3676, 0.3753, 0.2217], ["O", "4b", 0.3781, 0.3633, 0.777], ["O", "4b", 0.5302, 0.2516, 0.0162], ["O", "4b", 0.4797, 0.2493, 0.4853]], "relaxed_in": "r²SCAN+U (U = 2.3 eV on Co and 2.5 eV on Fe)", "starting_structure": "a calculated one from the Materials Project"}, "ground_state": {"method": "r²SCAN+U", "program": "dft", "energy_above_hull_meV_per_atom": 98, "band_gap_eV": 0.0, "magnetic_order": "ferromagnetic", "kind_of_order_is_decided_in_this_method": false}, "notes_on_the_results": {"notes": ["It is a half-metal in HSE06: the minority spin has a gap of 1.68 eV, with the Fermi level about 0.6 eV above the gap's lower edge.", "In r²SCAN+U it is a half-metal too.", "The remaining notes are on the crystal's structure and ground state.", "The magnetic order is undecided, since the lowest states are too close to rank with confidence.", "The crystal comes out as a metal with its U, which suits insulators: a U favours moments, and an order of charges or orbitals that would open a gap can be missed."]}, "run_times": {"this_property": ["HSE06 single point with band energies, 2 runs (40 atoms, 32 k-points, bands at 5 k-points, spin-polarised): 21 to 31 min each on 32 vCPUs (Intel Xeon).", "PBEsol+U single point, 6 runs (40 atoms, 8 k-points, spin-polarised): 45 to 65 s each on 4 vCPUs (Intel Xeon), summing to 5.2 min.", "PBEsol+U search for the lowest filling of the orbitals (40 atoms, 8 k-points, spin-polarised, light settings): 7.7 min on 16 vCPUs (AMD EPYC).", "Together these used 30 vCPU-hours."]}}